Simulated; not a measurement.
{"material": "amorphous Al₂Ti₂O₇ on Si", "family": "amorphous insulators on silicon, germanium and other cubic channels", "design": {"channel": "Si", "host": "Ti", "guest": "Al", "share": 0.5, "nitrogen": 0}, "what": "one periodic stack of amorphous Al₂Ti₂O₇ and Si(001), with two interfaces", "formula": "Al22Ti22O93Si88", "method": "A stack is periodic, with two abrupt interfaces on Si(001), and has no native oxide, interlayer, hydrogen or fixed charge. The insulator has just enough extra anions to take the electrons of the faces' cut bonds. The insulator was melted and quenched between the faces by the learned potential PET-MAD, with every mass set to 25 u, under restraints that keep the channel whole, its back bonds free of anions, the anions apart and the film unpolarised. Then r²SCAN relaxed it for up to about eight steps at one k-point, with the channel's inner planes held, and lined up the two sides by the potentials at their atoms. The insulator's edges are medians over 6 cells of the glass alone, which PET-MAD quenched and r²SCAN relaxed. They are from PBE0 with 1/ε∞ of exact exchange, in one snapshot of PET-MAD's zero-point and 300 K vibrations. The channel's edges are HSE06's at r²SCAN's lattice, with the valence edge raised as spin–orbit coupling raises r²SCAN's. The code is our DFT code, but for the channel's lattice and spin–orbit shift and the glass's ε∞, which are VASP's.", "check_against_measurements": {"summary": "This method failed its check, against internal photoemission from one group on 12 channels and photoemission from seven groups on silicon. Between channels, a change in the insulator's conduction edge over the channel's valence edge was 0.68 eV off (root mean square), where 0.5 was allowed and predicting no change gives 0.70. A change of insulator was 0.69 eV off for electrons, against 0.64, and 0.87 for holes, against 0.92. Without silica, both were about twice as far off as predicting no change. Against internal photoemission, the conduction edges of insulators other than silica lay 0.5 eV too low on silicon, on average, and 0.5 eV too high on germanium. Barriers for holes were 0.7 eV too high on average, and Al₂O₃'s and HfO₂'s on silicon 0.9 to 2.3 eV too high. Nine of the alloy channels weren't compared, SiGe among them. The channel's gap, which the barrier for electrons subtracts, is unchecked, as are the density, the permittivity and the bonds.", "properties": {}}, "caveats": ["The potential feels no long-range field, and it sets where the ions near the interface end up, and so the interface's dipole. Melting eight pairs again in r²SCAN moved their mean barriers by up to 0.7 eV, and the standard errors leave that out.", "A stack has a gap if r²SCAN gives it over 0.3 eV at its one k-point. The others are averaged in, and the mean is unsound if they are the majority.", "By our own rule, a cell is partly crystallised if its cations' strongest Bragg peak is over half a perfect crystal's. Glassy ones have 0.15 to 0.4 of it, and some lie between.", "The hybrid's gaps of these glasses can miss those of real films by about 2 eV either way. Silica's is 9.9 eV against a measured 8.9 (Afanas'ev and Stesmans, 2000)."], "against_photoemission": "This very pair wasn't compared. In the check's Al₂O₃ on Si, the insulator's conduction edge over the channel's valence edge is 1.37 eV below the median of 4 series of measurements (whose values span 0.6 eV), and the barrier for holes is 1.87 eV above the median of 6 series of measurements (whose values span 1.0 eV). In the check's Al₂Hf₂O₇ on Si, the insulator's conduction edge over the channel's valence edge is 0.76 eV below one group's measured value, and the barrier for holes is 1.77 eV above one group's measured value. In the check's AlLaO₃ on Si, the insulator's conduction edge over the channel's valence edge is within 0.1 eV of one group's measured value, and the barrier for holes is 0.36 eV above what follows from that group's gap of the insulator. In the check's TiO₂ on Si, the barrier for holes is 1.13 eV above one group's measured value. This design may miss by another amount.", "this_stack": {"electron_barrier_ev": null, "hole_barrier_ev": null, "r2scan_gap_at_one_k_point_ev": 0.107}, "mean_of_all_stacks": {"electron_barrier_ev": null, "hole_barrier_ev": null, "percent_with_a_gap": 10.0}, "partly_crystallised": false, "strongest_bragg_peak_of_the_cations": 0.297, "mean_atom_of_the_channel_faces": {"bonds_to_insulator_anions": 2.0, "bonds_to_insulator_cations": 0.0, "bonds_along_the_face": 0.0, "share_with_under_four_bonds": 0.062}, "largest_force_left_ev_angstrom": 0.058, "quench_ps": 14.1, "structure_from_learned_potential": {"lattice_angstrom": [[10.88, 0.0, 0.0], [0.0, 10.88, 0.0], [0.0, 0.0, 30.891]], "sites_fractional": [["Si", 0.0209, 0.0164, 0.4426], ["Si", 0.2239, 0.2276, 0.4353], ["Si", 0.9934, 0.5381, 0.4495], ["Si", 0.2228, 0.725, 0.4471], ["Si", 0.5117, 0.0212, 0.4346], ["Si", 0.7259, 0.2211, 0.4411], ["Si", 0.5348, 0.5368, 0.4268], ["Si", 0.7266, 0.7516, 0.4486], ["Si", 0.1073, 0.3829, 0.4019], ["Si", 0.3677, 0.1246, 0.3919], ["Si", 0.1237, 0.8688, 0.3996], ["Si", 0.3622, 0.6266, 0.3977], ["Si", 0.6301, 0.3697, 0.3957], ["Si", 0.8734, 0.1189, 0.3984], ["Si", 0.6241, 0.8732, 0.3962], ["Si", 0.8613, 0.6326, 0.3984], ["Si", 0.9963, 0.2512, 0.3544], ["Si", 0.2451, 0.9924, 0.3519], ["Si", 0.9952, 0.7486, 0.354], ["Si", 0.2428, 0.4939, 0.3542], ["Si", 0.4974, 0.2515, 0.3514], ["Si", 0.7505, 0.9964, 0.3525], ["Si", 0.497, 0.749, 0.3531], ["Si", 0.7531, 0.5009, 0.3524], ["Si", 0.125, 0.125, 0.3082], ["Si", 0.375, 0.375, 0.3082], ["Si", 0.125, 0.625, 0.3082], ["Si", 0.375, 0.875, 0.3082], ["Si", 0.625, 0.125, 0.3082], ["Si", 0.875, 0.375, 0.3082], ["Si", 0.625, 0.625, 0.3082], ["Si", 0.875, 0.875, 0.3082], ["Si", 0.0, 0.0, 0.2641], ["Si", 0.25, 0.25, 0.2641], ["Si", 0.0, 0.5, 0.2641], ["Si", 0.25, 0.75, 0.2641], ["Si", 0.5, 0.0, 0.2641], ["Si", 0.75, 0.25, 0.2641], ["Si", 0.5, 0.5, 0.2641], ["Si", 0.75, 0.75, 0.2641], ["Si", 0.125, 0.375, 0.2201], ["Si", 0.375, 0.125, 0.2201], ["Si", 0.125, 0.875, 0.2201], ["Si", 0.375, 0.625, 0.2201], ["Si", 0.625, 0.375, 0.2201], ["Si", 0.875, 0.125, 0.2201], ["Si", 0.625, 0.875, 0.2201], ["Si", 0.875, 0.625, 0.2201], ["Si", 0.0, 0.25, 0.1761], ["Si", 0.25, 0.0, 0.1761], ["Si", 0.0, 0.75, 0.1761], ["Si", 0.25, 0.5, 0.1761], ["Si", 0.5, 0.25, 0.1761], ["Si", 0.75, 0.0, 0.1761], ["Si", 0.5, 0.75, 0.1761], ["Si", 0.75, 0.5, 0.1761], ["Si", 0.125, 0.125, 0.1321], ["Si", 0.375, 0.375, 0.1321], ["Si", 0.125, 0.625, 0.1321], ["Si", 0.375, 0.875, 0.1321], ["Si", 0.625, 0.125, 0.1321], ["Si", 0.875, 0.375, 0.1321], ["Si", 0.625, 0.625, 0.1321], ["Si", 0.875, 0.875, 0.1321], ["Si", 0.999, 0.0005, 0.0861], ["Si", 0.2465, 0.2529, 0.0869], ["Si", 0.0002, 0.4993, 0.0888], ["Si", 0.2539, 0.746, 0.0878], ["Si", 0.4988, 0.0009, 0.0891], ["Si", 0.7533, 0.247, 0.0878], ["Si", 0.4981, 0.5026, 0.0861], ["Si", 0.7496, 0.75, 0.0871], ["Si", 0.1217, 0.3797, 0.0421], ["Si", 0.3735, 0.1253, 0.0454], ["Si", 0.1259, 0.8686, 0.0451], ["Si", 0.3746, 0.6258, 0.0387], ["Si", 0.627, 0.3733, 0.0454], ["Si", 0.8758, 0.1257, 0.0397], ["Si", 0.6225, 0.8774, 0.0444], ["Si", 0.8766, 0.6223, 0.0448], ["Si", 0.9786, 0.2774, 0.9963], ["Si", 0.2697, 0.9769, 0.0036], ["Si", 0.0157, 0.7296, 0.0006], ["Si", 0.2211, 0.5233, 0.9955], ["Si", 0.5159, 0.2337, 0.0028], ["Si", 0.7179, 0.0239, 0.9995], ["Si", 0.482, 0.78, 0.9972], ["Si", 0.7699, 0.4786, 0.0017], ["O", 0.8, 0.1935, 0.8009], ["Al", 0.0035, 0.2533, 0.5816], ["O", 0.9051, 0.315, 0.7294], ["O", 0.4768, 0.8605, 0.5576], ["O", 0.6034, 0.5188, 0.642], ["O", 0.6221, 0.6274, 0.4538], ["Al", 0.4416, 0.1346, 0.6715], ["Ti", 0.2109, 0.1582, 0.7666], ["O", 0.4464, 0.6421, 0.7003], ["O", 0.6559, 0.3509, 0.8554], ["O", 0.7782, 0.4838, 0.6973], ["O", 0.9117, 0.7015, 0.5406], ["O", 0.891, 0.5337, 0.6106], ["O", 0.0321, 0.7338, 0.6447], ["Ti", 0.6286, 0.3778, 0.6806], ["O", 0.7059, 0.5428, 0.9597], ["Al", 0.7629, 0.2929, 0.542], ["Ti", 0.4346, 0.0047, 0.7527], ["O", 0.1716, 0.2937, 0.7189], ["O", 0.7421, 0.9679, 0.9508], ["O", 0.4656, 0.0442, 0.8908], ["Al", 0.876, 0.8963, 0.9269], ["Ti", 0.0951, 0.0238, 0.5436], ["O", 0.4618, 0.4353, 0.8047], ["O", 0.5472, 0.7522, 0.9499], ["O", 0.0613, 0.8872, 0.571], ["O", 0.3632, 0.314, 0.8767], ["O", 0.6939, 0.0761, 0.8686], ["O", 0.2966, 0.2884, 0.7932], ["O", 0.2552, 0.0027, 0.532], ["O", 0.0833, 0.9783, 0.6576], ["O", 0.0378, 0.2306, 0.9512], ["O", 0.6694, 0.2262, 0.7116], ["O", 0.32, 0.0518, 0.8014], ["Al", 0.9224, 0.19, 0.7687], ["O", 0.2048, 0.5137, 0.8456], ["Al", 0.6741, 0.2023, 0.8325], ["O", 0.4357, 0.2459, 0.5585], ["O", 0.0274, 0.3017, 0.6362], ["O", 0.2009, 0.0324, 0.962], ["Ti", 0.2868, 0.2707, 0.5363], ["O", 0.1149, 0.6255, 0.4595], ["Al", 0.5972, 0.5324, 0.5838], ["O", 0.4628, 0.2942, 0.9601], ["Ti", 0.0805, 0.596, 0.8201], ["O", 0.2077, 0.0013, 0.7335], ["O", 0.9921, 0.9778, 0.4946], ["O", 0.6772, 0.7433, 0.7123], ["Al", 0.4599, 0.2891, 0.7704], ["O", 0.8709, 0.8109, 0.4586], ["O", 0.9461, 0.6428, 0.8482], ["O", 0.1461, 0.1967, 0.5624], ["O", 0.3882, 0.8348, 0.7703], ["O", 0.5548, 0.7933, 0.6311], ["Ti", 0.5841, 0.6791, 0.6711], ["O", 0.0687, 0.1657, 0.7905], ["O", 0.4099, 0.9772, 0.6921], ["Al", 0.9435, 0.9761, 0.6829], ["Al", 0.8082, 0.7598, 0.7435], ["Al", 0.3929, 0.3946, 0.9257], ["O", 0.2328, 0.423, 0.5475], ["O", 0.1411, 0.7514, 0.8037], ["Al", 0.5408, 0.1892, 0.595], ["O", 0.2687, 0.462, 0.9516], ["O", 0.7603, 0.9151, 0.5656], ["Ti", 0.8132, 0.1951, 0.6898], ["Ti", 0.2225, 0.8419, 0.7647], ["O", 0.9365, 0.1092, 0.5712], ["Al", 0.4416, 0.8987, 0.6143], ["Al", 0.3671, 0.8956, 0.5151], ["Ti", 0.2892, 0.5267, 0.5898], ["O", 0.1222, 0.126, 0.4527], ["O", 0.4582, 0.9666, 0.478], ["Al", 0.7988, 0.0522, 0.5927], ["O", 0.909, 0.6359, 0.7433], ["Ti", 0.1065, 0.1005, 0.9208], ["O", 0.2683, 0.4176, 0.6392], ["Al", 0.1444, 0.8035, 0.6109], ["Ti", 0.0302, 0.6973, 0.6989], ["Ti", 0.6212, 0.9577, 0.893], ["Ti", 0.8481, 0.5434, 0.5506], ["Al", 0.1347, 0.4455, 0.7368], ["O", 0.7462, 0.479, 0.7872], ["O", 0.2896, 0.7751, 0.4896], ["O", 0.7799, 0.8328, 0.8874], ["O", 0.7869, 0.3119, 0.6461], ["Ti", 0.6094, 0.6159, 0.9204], ["O", 0.2163, 0.1198, 0.8764], ["O", 0.2143, 0.6692, 0.5902], ["O", 0.3754, 0.8814, 0.9861], ["O", 0.2992, 0.2713, 0.478], ["Ti", 0.1875, 0.2901, 0.6591], ["O", 0.5211, 0.187, 0.8103], ["Al", 0.2379, 0.9867, 0.6732], ["O", 0.7531, 0.7795, 0.7969], ["O", 0.9134, 0.5113, 0.4931], ["O", 0.4199, 0.1761, 0.7296], ["O", 0.688, 0.6137, 0.8653], ["O", 0.9134, 0.0862, 0.7238], ["O", 0.0289, 0.4699, 0.7797], ["O", 0.283, 0.886, 0.628], ["O", 0.7701, 0.2597, 0.4881], ["O", 0.8232, 0.0485, 0.6499], ["O", 0.444, 0.5481, 0.5738], ["O", 0.2691, 0.5237, 0.7528], ["Ti", 0.9046, 0.4421, 0.6569], ["O", 0.5852, 0.9571, 0.7647], ["O", 0.0456, 0.5103, 0.692], ["Al", 0.8692, 0.4739, 0.7504], ["O", 0.4878, 0.5182, 0.9083], ["Ti", 0.8726, 0.8438, 0.5174], ["O", 0.9184, 0.8406, 0.7121], ["O", 0.1776, 0.757, 0.7173], ["O", 0.6132, 0.1254, 0.4473], ["O", 0.985, 0.9995, 0.9086], ["O", 0.4947, 0.0528, 0.6207], ["O", 0.5597, 0.848, 0.8502], ["Ti", 0.6303, 0.4863, 0.8266], ["Al", 0.3168, 0.4064, 0.8327], ["Al", 0.6357, 0.8058, 0.5552], ["O", 0.871, 0.3782, 0.9844], ["O", 0.9428, 0.7928, 0.9617], ["O", 0.5251, 0.2677, 0.6465], ["O", 0.6935, 0.1736, 0.575], ["O", 0.6911, 0.4338, 0.5533], ["O", 0.6891, 0.6561, 0.5683], ["O", 0.9073, 0.3558, 0.5564], ["O", 0.6953, 0.8027, 0.5002], ["Al", 0.8052, 0.7203, 0.8483], ["O", 0.615, 0.128, 0.9885], ["O", 0.1175, 0.6286, 0.9834], ["Ti", 0.5719, 0.8075, 0.7954], ["Ti", 0.4326, 0.5522, 0.7496], ["Ti", 0.3723, 0.1368, 0.8564], ["O", 0.513, 0.4057, 0.7268], ["O", 0.5318, 0.6426, 0.7881], ["O", 0.2791, 0.1474, 0.6558]]}, "structure_after_r2scan": {"lattice_angstrom": [[10.88, 0.0, 0.0], [0.0, 10.88, 0.0], [0.0, 0.0, 30.891]], "sites_fractional": [["Si", 0.0273, 0.0228, 0.4417], ["Si", 0.2267, 0.2336, 0.4359], ["Si", 0.9969, 0.5399, 0.4465], ["Si", 0.2265, 0.725, 0.4463], ["Si", 0.5152, 0.0251, 0.4337], ["Si", 0.7285, 0.2221, 0.441], ["Si", 0.5412, 0.541, 0.427], ["Si", 0.7339, 0.7555, 0.4456], ["Si", 0.1085, 0.3845, 0.4018], ["Si", 0.3693, 0.1293, 0.3926], ["Si", 0.1271, 0.8716, 0.4], ["Si", 0.366, 0.6281, 0.3973], ["Si", 0.6323, 0.3706, 0.3962], ["Si", 0.8757, 0.1215, 0.3984], ["Si", 0.6262, 0.8785, 0.3956], ["Si", 0.8643, 0.6345, 0.3966], ["Si", 0.9982, 0.2522, 0.354], ["Si", 0.2476, 0.9953, 0.3522], ["Si", 0.9989, 0.7516, 0.3534], ["Si", 0.2449, 0.4952, 0.3539], ["Si", 0.4991, 0.2534, 0.3514], ["Si", 0.7532, 0.999, 0.352], ["Si", 0.5, 0.7516, 0.3528], ["Si", 0.7538, 0.5018, 0.3519], ["Si", 0.125, 0.125, 0.3082], ["Si", 0.375, 0.375, 0.3082], ["Si", 0.125, 0.625, 0.3082], ["Si", 0.375, 0.875, 0.3082], ["Si", 0.625, 0.125, 0.3082], ["Si", 0.875, 0.375, 0.3082], ["Si", 0.625, 0.625, 0.3082], ["Si", 0.875, 0.875, 0.3082], ["Si", 0.0, 0.0, 0.2641], ["Si", 0.25, 0.25, 0.2641], ["Si", 0.0, 0.5, 0.2641], ["Si", 0.25, 0.75, 0.2641], ["Si", 0.5, 0.0, 0.2641], ["Si", 0.75, 0.25, 0.2641], ["Si", 0.5, 0.5, 0.2641], ["Si", 0.75, 0.75, 0.2641], ["Si", 0.125, 0.375, 0.2201], ["Si", 0.375, 0.125, 0.2201], ["Si", 0.125, 0.875, 0.2201], ["Si", 0.375, 0.625, 0.2201], ["Si", 0.625, 0.375, 0.2201], ["Si", 0.875, 0.125, 0.2201], ["Si", 0.625, 0.875, 0.2201], ["Si", 0.875, 0.625, 0.2201], ["Si", 0.0, 0.25, 0.1761], ["Si", 0.25, 0.0, 0.1761], ["Si", 0.0, 0.75, 0.1761], ["Si", 0.25, 0.5, 0.1761], ["Si", 0.5, 0.25, 0.1761], ["Si", 0.75, 0.0, 0.1761], ["Si", 0.5, 0.75, 0.1761], ["Si", 0.75, 0.5, 0.1761], ["Si", 0.125, 0.125, 0.1321], ["Si", 0.375, 0.375, 0.1321], ["Si", 0.125, 0.625, 0.1321], ["Si", 0.375, 0.875, 0.1321], ["Si", 0.625, 0.125, 0.1321], ["Si", 0.875, 0.375, 0.1321], ["Si", 0.625, 0.625, 0.1321], ["Si", 0.875, 0.875, 0.1321], ["Si", 1.0, 0.9998, 0.0864], ["Si", 0.2479, 0.2521, 0.0871], ["Si", 0.001, 0.499, 0.0887], ["Si", 0.2542, 0.746, 0.0881], ["Si", 0.4999, 0.0007, 0.089], ["Si", 0.7536, 0.2466, 0.0877], ["Si", 0.4995, 0.5014, 0.0865], ["Si", 0.7507, 0.7495, 0.0873], ["Si", 0.1252, 0.3799, 0.0423], ["Si", 0.3751, 0.1258, 0.045], ["Si", 0.1267, 0.8688, 0.0453], ["Si", 0.3761, 0.6252, 0.0397], ["Si", 0.6277, 0.3732, 0.045], ["Si", 0.8779, 0.1253, 0.0396], ["Si", 0.6256, 0.8775, 0.0442], ["Si", 0.8776, 0.6232, 0.0446], ["Si", 0.9826, 0.2774, 0.9977], ["Si", 0.2734, 0.9746, 0.0046], ["Si", 0.0185, 0.7296, 0.001], ["Si", 0.224, 0.5249, 0.9964], ["Si", 0.5175, 0.2334, 0.0024], ["Si", 0.7193, 0.0255, 0.9995], ["Si", 0.4837, 0.7784, 0.9989], ["Si", 0.774, 0.4764, 0.0025], ["O", 0.8182, 0.1992, 0.7978], ["Al", 0.0174, 0.2633, 0.5785], ["O", 0.9185, 0.3259, 0.7276], ["O", 0.4858, 0.8646, 0.5554], ["O", 0.6175, 0.5282, 0.6397], ["O", 0.6312, 0.6314, 0.453], ["Al", 0.4559, 0.1465, 0.6702], ["Ti", 0.2284, 0.1733, 0.7649], ["O", 0.4633, 0.6534, 0.6982], ["O", 0.6764, 0.3553, 0.8541], ["O", 0.7896, 0.4921, 0.6957], ["O", 0.9232, 0.7067, 0.5402], ["O", 0.8994, 0.5413, 0.6094], ["O", 0.0248, 0.7453, 0.6442], ["Ti", 0.646, 0.3892, 0.6787], ["O", 0.7121, 0.5397, 0.9593], ["Al", 0.7736, 0.3005, 0.5407], ["Ti", 0.4502, 0.0199, 0.7526], ["O", 0.1853, 0.307, 0.7171], ["O", 0.7479, 0.973, 0.9498], ["O", 0.4816, 0.0565, 0.8892], ["Al", 0.8836, 0.9006, 0.9274], ["Ti", 0.1056, 0.0302, 0.541], ["O", 0.4786, 0.4472, 0.8043], ["O", 0.5505, 0.7452, 0.952], ["O", 0.0681, 0.9, 0.5715], ["O", 0.372, 0.3237, 0.8753], ["O", 0.7116, 0.0847, 0.8662], ["O", 0.3119, 0.3051, 0.791], ["O", 0.2625, 0.9986, 0.5311], ["O", 0.1009, 0.9704, 0.6561], ["O", 0.0456, 0.2313, 0.9525], ["O", 0.684, 0.2313, 0.7095], ["O", 0.3362, 0.0709, 0.8003], ["Al", 0.9413, 0.2012, 0.766], ["O", 0.2191, 0.5281, 0.8427], ["Al", 0.6918, 0.2084, 0.8293], ["O", 0.4437, 0.2633, 0.5588], ["O", 0.0451, 0.3136, 0.6331], ["O", 0.2067, 0.0309, 0.9621], ["Ti", 0.295, 0.2924, 0.5362], ["O", 0.1171, 0.6264, 0.4584], ["Al", 0.6048, 0.5414, 0.5816], ["O", 0.4654, 0.2935, 0.9592], ["Ti", 0.0914, 0.6067, 0.8178], ["O", 0.2208, 0.0124, 0.7324], ["O", 0.9961, 0.9804, 0.4936], ["O", 0.6948, 0.7551, 0.7092], ["Al", 0.4761, 0.3025, 0.7689], ["O", 0.8807, 0.8062, 0.4576], ["O", 0.9563, 0.6527, 0.8457], ["O", 0.1596, 0.2052, 0.5593], ["O", 0.399, 0.8508, 0.7696], ["O", 0.5671, 0.8061, 0.6299], ["Ti", 0.6005, 0.6901, 0.6684], ["O", 0.0867, 0.1816, 0.7891], ["O", 0.4256, 0.9911, 0.6924], ["Al", 0.959, 0.9823, 0.6816], ["Al", 0.8205, 0.7701, 0.7429], ["Al", 0.3985, 0.3991, 0.9261], ["O", 0.2348, 0.4411, 0.5501], ["O", 0.1473, 0.7593, 0.7972], ["Al", 0.5515, 0.2001, 0.5932], ["O", 0.2757, 0.466, 0.9524], ["O", 0.7692, 0.9219, 0.5638], ["Ti", 0.8272, 0.2028, 0.6873], ["Ti", 0.2342, 0.8484, 0.7595], ["O", 0.948, 0.1199, 0.5698], ["Al", 0.454, 0.9087, 0.611], ["Al", 0.3723, 0.8914, 0.5131], ["Ti", 0.2959, 0.5454, 0.5917], ["O", 0.1284, 0.1306, 0.4556], ["O", 0.459, 0.9622, 0.4752], ["Al", 0.8112, 0.0586, 0.5906], ["O", 0.9187, 0.6445, 0.7408], ["Ti", 0.1144, 0.1036, 0.922], ["O", 0.286, 0.4314, 0.6402], ["Al", 0.147, 0.8271, 0.6153], ["Ti", 0.0397, 0.707, 0.6976], ["Ti", 0.6356, 0.9709, 0.892], ["Ti", 0.8563, 0.5519, 0.5475], ["Al", 0.1502, 0.4592, 0.7348], ["O", 0.7588, 0.4897, 0.7859], ["O", 0.2935, 0.7688, 0.4899], ["O", 0.7906, 0.842, 0.8861], ["O", 0.8024, 0.3199, 0.6445], ["Ti", 0.6163, 0.6165, 0.9212], ["O", 0.2298, 0.1249, 0.8776], ["O", 0.2178, 0.6848, 0.5975], ["O", 0.378, 0.8792, 0.9862], ["O", 0.3011, 0.2867, 0.4781], ["Ti", 0.203, 0.3032, 0.6575], ["O", 0.5406, 0.1983, 0.8066], ["Al", 0.2561, 0.9967, 0.6726], ["O", 0.763, 0.787, 0.7961], ["O", 0.9124, 0.5194, 0.4903], ["O", 0.4314, 0.19, 0.7282], ["O", 0.6979, 0.6204, 0.8653], ["O", 0.9395, 0.1005, 0.7201], ["O", 0.0427, 0.4821, 0.7772], ["O", 0.299, 0.899, 0.6272], ["O", 0.7791, 0.2627, 0.4872], ["O", 0.8394, 0.0532, 0.6481], ["O", 0.4503, 0.5666, 0.575], ["O", 0.2853, 0.5364, 0.7503], ["Ti", 0.9205, 0.4515, 0.6546], ["O", 0.6001, 0.9682, 0.7644], ["O", 0.0607, 0.5217, 0.6901], ["Al", 0.8805, 0.483, 0.7484], ["O", 0.4958, 0.5187, 0.9069], ["Ti", 0.8803, 0.8471, 0.515], ["O", 0.9353, 0.8541, 0.7149], ["O", 0.1951, 0.7684, 0.7107], ["O", 0.6158, 0.1271, 0.45], ["O", 0.9936, 0.0031, 0.9088], ["O", 0.5044, 0.0632, 0.6185], ["O", 0.5705, 0.858, 0.8498], ["Ti", 0.6464, 0.4916, 0.8269], ["Al", 0.3326, 0.4206, 0.8316], ["Al", 0.6451, 0.8139, 0.5517], ["O", 0.8751, 0.377, 0.9846], ["O", 0.9468, 0.7943, 0.9617], ["O", 0.5395, 0.277, 0.6451], ["O", 0.7051, 0.181, 0.5743], ["O", 0.698, 0.439, 0.5526], ["O", 0.6966, 0.664, 0.5651], ["O", 0.9181, 0.365, 0.5544], ["O", 0.7038, 0.8125, 0.4974], ["Al", 0.8137, 0.7278, 0.8478], ["O", 0.6162, 0.128, 0.9873], ["O", 0.1201, 0.6291, 0.9835], ["Ti", 0.583, 0.8198, 0.7951], ["Ti", 0.4495, 0.5639, 0.7472], ["Ti", 0.3808, 0.1484, 0.8568], ["O", 0.5308, 0.4164, 0.726], ["O", 0.542, 0.6568, 0.7858], ["O", 0.291, 0.158, 0.6551]]}, "definitions": "The barrier for holes is the channel's valence edge less the insulator's, and that for electrons is the insulator's conduction edge less the channel's. By our own rule, the glass's valence edge passes over one filled level for every 20 anions, which in oxides usually puts it 0.2 to 0.7 eV under the highest, and with nitrogen can put it further. Its conduction edge passes over up to as many empty levels that are spread over fewer than ten atoms.", "notes_on_the_results": {"why_null": "Most of this design's stacks have no gap, so charge can cross their interfaces and pin the line-up. The mean barriers are left null, as are those of each stack with no gap."}, "run_times": ["r²SCAN and HSE06 on the channel's crystal in our DFT code (8 atoms): 26 s on 16 vCPUs (Intel Xeon).", "melt, quench and vibrations of the glass with PET-MAD, 6 runs (110 atoms): 818 to 1,363 s each on 4 vCPUs (Intel Xeon).", "r²SCAN relaxation of the glass in our DFT code, 6 runs (110 atoms): 114 to 442 s each on 16 vCPUs (AMD EPYC, Intel Xeon).", "levels of the glass in our DFT code, once with HSE06 and twice with dielectric-dependent PBE0, 6 runs (110 atoms): 258 to 387 s each on 16 vCPUs (AMD EPYC, Intel Xeon).", "melt and quench of the insulator on the channel with PET-MAD, 10 runs (225 atoms): 564 to 2,998 s each on 16 vCPUs (AMD EPYC, Intel Xeon).", "r²SCAN relaxation of the stack in our DFT code, 10 runs (225 atoms): 128 to 226 s each on 16 vCPUs (AMD EPYC, Intel Xeon)."]}